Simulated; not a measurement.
{"formula": "CuAlSeS", "space_group": "I2_12_12_1", "property": "piezoelectric response", "method": {"name": "r²SCAN, from the Berry phases and stresses of strained cells, the Born charges and the vibrations at Γ, at 0 K", "program": "dft", "known_error": "In our tests of r²SCAN on three crystals like wurtzite, d₃₃ was 2 to 20% from the measured one, and a soft crystal's coefficients, or those whose electrons' and atoms' parts largely cancel, can be much further off."}, "notes": ["The coefficients are the independent ones of one domain, in Voigt's notation, with x along a and y in the plane of a and b. e is for a held strain, and d for a free crystal.", "The remaining notes are on the crystal's structure and ground state.", "r²SCAN puts Cu's and Ag's filled d levels too high, so such a compound's gap is typically 0.6 to 1.1 eV too narrow, and can close."], "caution": "Some of these results are doubtful; see the notes after them.", "values": {"largest_longitudinal_e_C_per_m2": 0.1, "largest_longitudinal_d_pC_per_N": 1.0, "largest_shear_d_pC_per_N": 1.9, "size_of_hydrostatic_d_pC_per_N": 0.0, "largest_longitudinal_g_mV_m_per_N": 13.9, "largest_thickness_coupling_k2_percent": 0.1, "largest_shear_thickness_coupling_k2_percent": 0.2, "largest_clamped_film_e31f_C_per_m2": 0.09, "largest_harvesting_figure_GPa": 0.1, "e_C_per_m2": {"e14": -0.08, "e25": -0.09, "e36": -0.08}, "d_pC_per_N": {"d14": -1.8, "d25": -1.9, "d36": -1.7}, "elastic_constants_GPa": {"C11": 106, "C12": 64.0, "C13": 66.4, "C22": 108, "C23": 66.1, "C33": 111, "C44": 46.2, "C55": 48.0, "C66": 47.6}}, "structure": {"cell": {"a": 5.446, "b": 5.435, "c": 10.767}, "sites": [["Cu", "4c", 0, 0.25, 0.1395], ["Al", "4c", 0, 0.25, 0.6297], ["Se", "4b", 0.25, 0.4978, 0], ["S", "4a", 0.2614, 0, 0.25]], "relaxed_in": "r²SCAN", "starting_structure": "a calculated one from the Materials Project"}, "ground_state": {"method": "r²SCAN", "program": "dft", "energy_above_hull_meV_per_atom": 9, "magnetic_order": "none"}, "notes_on_the_results": {"notes": ["The longitudinal e is largest in size along (x, y, z) = (0.58, 0.58, 0.58), at −0.10 C/m². Of that, +0.66 comes from the electrons with the atoms held, and −0.76 from the atoms' shifts.", "A plate's most nearly longitudinal thickness vibration has a coupling k² of up to 0.1%, with the plate's normal along (x, y, z) = (0.58, 0.58, 0.57). Along it, the static permittivity with the cell held is 8.4, and the stiffness against stretching is 143 GPa. A shear thickness vibration's k² is up to 0.2%, with the normal along (x, y, z) = (0.71, 0.71, 0.00).", "In a film that its substrate holds in the plane, the transverse coefficient e₃₁,f, which is the charge on its faces for a stretch in the plane, is up to 0.09 C/m² in size, with the film's normal along b. The harvesting figure e₃₁,f²/ε is up to 0.1 GPa, with the normal along b, where the film's relative permittivity is 8.4.", "In size, the largest longitudinal d is 1.0 pC/N, along (x, y, z) = (0.58, 0.58, 0.58). The largest voltage coefficient g of a plate with electrodes on its faces, which is d over the free crystal's permittivity, both along its normal, is 13.9 mV m/N, along (x, y, z) = (0.58, 0.58, 0.57). The largest shear coefficient of any cut is 1.9 pC/N in size, with the field along b, and the shear in the plane normal to the field. The crystal isn't polar, so an equal pressure on all sides gives no polarisation.", "The electrons' and the atoms' parts largely cancel, so e and the figures that follow from it are rough."]}, "run_times": {"this_property": ["r²SCAN DFPT Γ-point phonons, permittivity and Born charges with their ground state (8 atoms, 96 k-points, 192-point k-mesh for the field's response in a reduced basis): 4.6 min on 16 vCPUs (AMD EPYC).", "r²SCAN single point with Berry-phase polarisation, 7 runs (8 atoms, 6×6×6 k-mesh): 22 to 59 s each on 4 vCPUs, summing to 4.7 min.", "Together these used 93 vCPU-minutes."]}}